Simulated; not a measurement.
{"formula": "Mg2TaNi3Sb3", "space_group": "Cc", "property": "elastic stiffness", "method": {"name": "r²SCAN, from the stresses under strains of about 1% with the atoms relaxed, at 0 K", "program": "dft", "known_error": "In our tests of r²SCAN on semiconductors and insulators without moments, the bulk modulus was typically 6% from the measured one (167 crystals), and the shear modulus 4%, mostly too high (57)."}, "notes": ["The constants are the independent ones, in Voigt's notation, with x along a and y in the plane of a and b.", "The first three moduli are a polycrystal's, as Hill's means of Reuss's and Voigt's bounds, and they give the sound speeds and the Debye temperature. The hydrostatic bulk modulus is a single crystal's, in the limit of zero pressure. The minimum conductivity is Cahill's estimate of what vibrations alone would carry in the same solid fully disordered, at high temperature, and isn't the crystal's.", "An elastically stable crystal can still have unstable vibrations.", "The values leave out spin–orbit coupling."], "caution": "The crystal's structure or ground state is in some doubt; see the notes after the results.", "structure": {"cell": {"a": 7.358, "b": 12.73, "c": 7.341, "beta": 109.46}, "sites": [["Mg", "4a", 0, 0.0835, 0], ["Mg", "4a", 0.0051, 0.2508, 0.5004], ["Ta", "4a", 0.0059, 0.4171, 0.0037], ["Ni", "4a", 0.3619, 0.4162, 0.121], ["Ni", "4a", 0.385, 0.2411, 0.6212], ["Ni", "4a", 0.3891, 0.0757, 0.1377], ["Sb", "4a", 0.2471, 0.0838, 0.7544], ["Sb", "4a", 0.2551, 0.2476, 0.2505], ["Sb", "4a", 0.2581, 0.4132, 0.7491]], "relaxed_in": "r²SCAN", "starting_structure": "a calculated one from the Open Quantum Materials Database"}, "values": {"bulk_modulus_GPa": 112, "shear_modulus_GPa": 72.0, "young_modulus_GPa": 178, "poisson_ratio": 0.24, "elastically_stable": true, "elastic_constants_GPa": {"C11": 207, "C12": 62.9, "C13": 63.8, "C22": 208, "C23": 65.7, "C33": 209, "C44": 71.8, "C55": 71.8, "C66": 72.4, "C15": -0.4, "C25": 0.0, "C35": -0.6, "C46": -1.0}, "density_g_per_cm3": 7.9, "hydrostatic_bulk_modulus_GPa": 112, "bulk_modulus_bounds_GPa": [112, 112], "shear_modulus_bounds_GPa": [72.0, 72.0], "universal_anisotropy_index": 0.0, "bulk_over_shear_modulus": 1.56, "young_moduli_along_x_y_z_GPa": [178, 178, 178], "linear_compressibilities_along_x_y_z_per_TPa": [3.03, 2.96, 2.93], "longitudinal_sound_speed_km_per_s": 5.13, "transverse_sound_speed_km_per_s": 3.02, "mean_sound_speed_km_per_s": 3.35, "debye_temperature_K": 380, "minimum_lattice_thermal_conductivity_W_per_m_K": 0.9}, "ground_state": {"method": "r²SCAN", "program": "dft", "energy_above_hull_meV_per_atom": 0, "magnetic_order": "none"}, "notes_on_the_results": {"notes": ["The remaining notes are on the crystal's structure and ground state.", "Without spin–orbit coupling, a narrow gap in r²SCAN of a compound of Sb, Te, Hg or Tl can be too wide as well as too narrow."]}, "run_times": {"this_property": ["r²SCAN relaxation in a fixed cell for the elastic constants, 8 runs (18 atoms, 192 k-points, 4 steps): 56 s to 2.6 min each on 16 vCPUs, summing to 16 min."]}}